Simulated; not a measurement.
{"formula": "Mn2Ni9Al", "space_group": "P4/mmm", "property": "orbital make-up of the electronic states", "method": {"name": "r²SCAN, with Löwdin's projections of the states", "program": "our DFT code", "known_error": "In our tests on 61 crystals, our DFT code and VASP agreed within 0.05 eV on a centre and 1 point on a share nine times in ten, but another choice of orbitals often changes a share by 10 to 60% of itself, and typically moves a centre by 0.1 eV, or by 0.3 for an early metal's d and 0.7 for a metal's p."}, "notes": ["Our DFT code projects the states on free atoms' orbitals, made orthogonal by Löwdin's method, and our own script averages over energy, so counts and shares are approximate.", "A shell's centre is the mean energy of the middle 80% of its filled states, over all its element's atoms, and its marks are the means around their 10% and 90% points. Its count includes its share of the bonds, so a formally empty shell has one too.", "Energies are from the Fermi level, and states are counted down to −12 eV, or −17 for Al 3p. A shell may have gaps between its marks, so its centre is a mean and needn't be a level. Weight in a distant band can pull a mark far out, and the centre too.", "Densities of states are of both spins, and are converged to about 5%, except beside narrow peaks and in dips. Those at the Fermi level are averaged over about 0.1 eV, so beside a steep edge they take in its tail.", "The rest of the states lies in shells that aren't named, such as most elements' outer s, or in no orbital, as between the atoms. Most metals' empty p shells aren't projected on, so their neighbours' counts and shares take in part of that weight.", "The remaining notes are on the crystal's structure and ground state.", "r²SCAN can give a metal moments that are too large, or that the real one lacks, and can choose the wrong order."], "values": {"filled_shells": {"Mn 3d": {"electrons_per_atom": 5.7, "centre_eV": -2.57, "lower_mark_eV": -4.6, "upper_mark_eV": -0.7}, "Ni 3d": {"electrons_per_atom": 8.8, "centre_eV": -2.12, "lower_mark_eV": -4.0, "upper_mark_eV": -0.8}, "Al 3p": {"electrons_per_atom": 2.5, "centre_eV": -4.3, "lower_mark_eV": -7.2, "upper_mark_eV": -1.4}}, "states_at_the_fermi_level_per_eV_per_atom": 0.52, "mean_states_per_eV_per_atom_in_ranges_from_the_fermi_level": {"−1.5 to 0 eV": 1.86, "−0.3 to 0 eV": 0.53, "0 to 0.3 eV": 0.53, "0 to 1.5 eV": 0.42}, "shares_at_the_fermi_level_percent": {"Ni 3d": 71, "Mn 3d": 8, "Al 3p": 4, "the rest": 17}, "states_at_the_fermi_level_per_eV_per_atom_of_its_element": {"Mn 3d": 0.26, "Ni 3d": 0.49, "Al 3p": 0.23}}, "structure": {"cell": {"a": 3.548, "c": 10.573}, "sites": [["Mn", "2g", 0, 0, 0.3324], ["Ni", "1c", 0.5, 0.5, 0], ["Ni", "2e", 0, 0.5, 0.5], ["Ni", "2h", 0.5, 0.5, 0.3319], ["Ni", "4i", 0, 0.5, 0.165], ["Al", "1a", 0, 0, 0]], "relaxed_in": "r²SCAN", "starting_structure": "a calculated one from the Alexandria database"}, "ground_state": {"method": "r²SCAN", "program": "our DFT code", "energy_above_hull_meV_per_atom": 6, "magnetic_order": "ferromagnetic"}, "notes_on_the_results": {"notes": ["Within 1.5 eV of the Fermi level the density of states, per eV and atom and averaged over about 0.1 eV, is highest (3.11) at −0.90 eV. Within 1.5 eV of the Fermi level it is lowest (0.21) at +0.90 eV."]}, "run_times": {"this_property": ["Our DFT code, r²SCAN single point with density of states (12 atoms, 400 k-points, 2,527-point k-mesh for the density of states, spin-polarised): 66 s on 16 vCPUs (AMD EPYC)."]}}